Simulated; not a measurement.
{"formula": "SrY4Zn5", "space_group": "P4/mmm", "property": "plasma frequency and Fermi velocity", "method": {"name": "r²SCAN", "program": "The DFT code and BoltzTraP2 26.3.1", "known_error": "In our tests on 28 metals, its plasma frequencies missed the measured ones by 13% in the median and were mostly too high, most of all in the magnets Fe and FeSn, at 1.7 and 2.6 times the measured."}, "notes": ["BoltzTraP2 interpolated the bands from 570 irreducible k-points. The sums over the Fermi surface are at 300 K, without spin–orbit coupling. The plasma frequency is Drude's, unscreened. All electrons are taken to have one mean free path λ, which isn't calculated. Correlations that make electrons heavier are left out."], "values": {"plasma_frequency_eV": 3.51, "rms_fermi_velocity_1e5_m_per_s": 3.71, "resistivity_times_mean_free_path_1e-16_ohm_m2": 16.2, "lowest_plasma_frequency_eV": 2.14, "highest_plasma_frequency_eV": 4.03, "resistivity_times_mean_free_path_along_best_axis_1e-16_ohm_m2": 12.6, "resistivity_times_mean_free_path_along_worst_axis_1e-16_ohm_m2": 37.6}, "structure": {"cell": {"a": 3.617, "c": 18.152}, "sites": [["Sr", "1a", 0, 0, 0], ["Y", "2g", 0, 0, 0.2092], ["Y", "2g", 0, 0, 0.403], ["Zn", "1d", 0.5, 0.5, 0.5], ["Zn", "2h", 0.5, 0.5, 0.1206], ["Zn", "2h", 0.5, 0.5, 0.3051]], "relaxed_in": "r²SCAN", "starting_structure": "a calculated one from the Alexandria database"}, "ground_state": {"method": "r²SCAN", "program": "dft", "energy_above_hull_meV_per_atom": 30, "magnetic_order": "none"}, "notes_on_the_results": {"notes": ["The plasma frequency is 4.03 eV in the ab plane and 2.14 along c, with a root mean square of 3.51. On their own k-mesh, these sums have 0.81 states per eV and atom at the Fermi level.", "The resistivity times λ is 12.6 × 10⁻¹⁶ Ω m² in the ab plane and 37.6 along c, with a harmonic mean of 16.2."]}, "run_times": {"this_property": ["r²SCAN single point with band energies (10 atoms, 256 k-points, bands at 45 k-points): 26 s on 4 vCPUs (AMD EPYC).", "r²SCAN single point with band energies, 6 runs (10 atoms, 256 k-points): from 11 s (bands at 242 k-points) to 22 s (bands at 570 k-points) on 16 vCPUs (AMD EPYC), summing to 92 s.", "BoltzTraP2, band interpolation and Boltzmann transport, 4 runs (10 atoms): from 4 s (10 bands, 45 irreducible k-points) to 8 s (11 bands, 570 irreducible k-points) on 4 vCPUs (Intel Xeon), summing to 23 s.", "Together these used 28 vCPU-minutes."]}}